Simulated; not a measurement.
{"formula": "CaPd2P2", "space_group": "I4/mmm", "property": "dilute substitutional solute", "of": {"solute": "Mn"}, "method": {"name": "r²SCAN supercell, relaxed in a fixed cell and corrected for its strain", "program": "dft", "known_error": "In pure non-magnetic metals, plain r²SCAN missed 22 measured heats of solution by 0.13 eV on average and up to 0.5, 32 changes of volume by 0.6 Å³ and up to 3.8, with transition metals' the worst, and 18 bindings with a vacancy by 0.07 eV and up to 0.2, and all three heats at saturation were 0.3 to 0.7 eV too high; no compound was checked."}, "notes": ["One atom of Mn took the place of one of Pd or Ca or P in a supercell of 50 atoms that repeats every 9.3 Å, and the atoms were relaxed in the fixed cell. Each of three unlike sites was calculated."], "caution": "The crystal's structure or ground state is in some doubt; see the notes after the results.", "structure": {"cell": {"a": 4.143, "c": 9.705}, "sites": [["Ca", "2a", 0, 0, 0], ["Pd", "4d", 0, 0.5, 0.25], ["P", "4e", 0, 0, 0.3884]], "relaxed_in": "r²SCAN", "starting_structure": "a calculated one from the Materials Project"}, "values": {"replaces": "Pd", "heat_of_solution_from_its_element_eV": -0.57, "chemical_potential_of_the_replaced_atom_for_that_heat_from_its_element_eV": -0.71, "heat_of_solution_at_saturation_eV": 0.29, "change_of_volume_Å3_per_solute_atom": 0.3, "solute_moment_μB": 3.5}, "ground_state": {"method": "r²SCAN", "program": "dft", "energy_above_hull_meV_per_atom": 0, "magnetic_order": "none"}, "notes_on_the_results": {"notes": ["Its heat of solution on Pd is −0.57 eV, counted from antiferromagnetic δ-Mn (space group Im-3m, lower in r²SCAN than its usual form), so dissolving it gives off heat. That is for the growth of the host that favours the solute most, with a chemical potential, counted from the element at 0 K, of −0.71 eV for Pd, in equilibrium with solid PdP₂ from the Materials Project and solid Ca₂Pd₃P₃ (structure by analogy). The heat would be 0.42 eV on Ca and 0.87 eV on P, in the growth that favours each. So those differences needn't be site preferences. The Mn prefers the site of Pd to that of Ca by 1.14 eV where the host is grown poorest in Pd, and the site of Pd to that of Ca by 0.86 eV where it is poorest in Ca or P. At saturation the heat on Pd is 0.29 eV, with chemical potentials, counted from the elements at 0 K, of −0.72 eV for Mn and −0.57 eV for Pd, in equilibrium with solid CaMn₂P₂ from the Materials Project. The higher the heat at saturation, the less dissolves.", "With the Mn on Pd, relaxing moves the nearest atoms: 4 P by 0.04 Å inwards; 4 Pd by 0.02 Å inwards. The Mn stays on the site, and as nearest neighbours has 4 P at 2.42 Å and 4 Pd at 2.91 Å. By the cell's stress and the host's bulk modulus, each atom of Mn would swell the crystal by 0.3 Å³, or 2% of a mean atom's volume. The Mn has a moment of 3.50 μB. A real solute's may fluctuate or be screened, which this calculation can't show, and its size and heat depend on it. The cell has a net moment of 3.79 μB, along the solute's.", "On Ca the Mn would change the volume by −4.9 Å³, has a moment of 4.50 μB, and has 8 Pd at 3.09 Å and 8 P at 3.13 Å. On P it would change the volume by +7.1 Å³, has a moment of 3.78 μB, and has 1 P at 2.29 Å and 4 Pd at 2.57 Å.", "No site between the atoms was calculated. Each cell was relaxed again after the Mn had been pushed 0.3 Å off its place, so that no symmetry could hold it. That gained no more than 0.02 eV. A lower form may still have been missed. Zero-point motion and the entropy of vibrations are left out.", "The remaining notes are on the crystal's structure and ground state.", "Learned potentials relaxed some other structures of this formula and put them higher, and DFT didn't calculate them, so one may still be lower."]}, "run_times": {"this_property": ["Choice of a supercell: 3 s on 16 vCPUs (AMD EPYC).", "r²SCAN single point, 9 runs: from 20 s (5 atoms, 2,000 k-points) to 8.9 min (50 atoms, 200 k-points, spin-polarised) on 16 vCPUs (AMD EPYC), summing to 27 min.", "r²SCAN relaxation in a fixed cell, 12 runs (50 atoms, 3×3×3 k-mesh): from 31 s (4 steps) to 2.6 min (spin-polarised, 7 steps) on 16 vCPUs (AMD EPYC), summing to 18 min.", "Together these used 12 vCPU-hours.", "Its runs, timed or not, include those on the perfect crystal, but not any shared ones behind its elements' energies and its competing phases."]}}